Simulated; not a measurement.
{"formula": "KInBr4", "space_group": "Pnna", "property": "point defect", "of": {"defect": "interstitial H"}, "method": {"name": "DD-RSH-CAM supercell at one k-point, with the atoms held where r²SCAN+rVV10 left them after a search in PBEsol, and corrected for its size", "program": "VASP 6.6.1, with our DFT code for the band gap and the permittivities, and pydefect 0.10.1 for the correction", "known_error": "Hydrogen's levels were 0.13 eV from measured ones on average in eight semiconductors, though in wide gaps it came out deep where a shallow state is also seen."}, "notes": ["Charges from +1 to −1 were calculated, in a supercell of 48 atoms whose images lie 12.9 Å apart. There, at one mean-value k-point, away from Γ, VASP relaxed twelve defect structures with PBEsol, and then, with r²SCAN+rVV10, the best at each charge that the defect held. A relaxation stops, often at its first step in the second functional, once it is predicted to gain under 4 meV more in the first or 8 meV in the second, and that gain is counted. One that runs out of steps may have up to 50 meV left. The size correction (after Kumagai and Oba) uses a static permittivity of 5.0 to 5.7 by axis.", "Only its likeliest places were calculated, so a lower one may have been missed. Only the nearest neighbours are listed, so longer bonds may be left out.", "The remaining notes are on the crystal's structure and ground state.", "The gap of a halide in r²SCAN+rVV10 is typically 25 to 35% too narrow, by our tests."], "structure": {"cell": {"a": 7.864, "b": 10.199, "c": 10.325}, "sites": [["K", "4d", 0.177, 0.25, 0.25], ["In", "4c", 0.25, 0, 0.6793], ["Br", "8e", 0.0049, 0.546, 0.3208], ["Br", "8e", 0.1521, 0.6923, 0.9549]], "relaxed_in": "r²SCAN+rVV10", "starting_structure": "a measured one from the Crystallography Open Database"}, "values": {"host_band_gap_eV": 5.91, "stable_charges": [1, -1], "transition_levels": [{"charges": "+1/-1", "above_valence_band_eV": 3.86, "below_conduction_band_eV": 2.04}]}, "ground_state": {"method": "r²SCAN+rVV10", "program": "our DFT code", "energy_above_hull_meV_per_atom": 0, "magnetic_order": "none"}, "notes_on_the_results": {"notes": ["VASP then ran DD-RSH-CAM on three of the defect's structures and on the perfect cell, with the atoms held. Those are the states that were stable in r²SCAN or might become so, and the hybrid hasn't tested any other charge. The valence-band top is the perfect cell's highest level, moved by r²SCAN's step from its k-point to the true top, and the gap of 5.9 eV is DD-RSH-CAM's by our DFT code. DD-RSH-CAM's share of exact exchange falls from 100% at short range to 33% at long range, which is the inverse of the crystal's electronic permittivity, and is half way between at 0.4 Å.", "As the Fermi level rises through the gap, the defect's charge goes from +1 to −1. (+1/−1) lies 3.86 eV above the valence-band top and 2.04 eV below the conduction-band bottom. It takes more than one electron at once (negative U), and there the charge 0 lies 0.74 eV higher.", "Counting from the valence-band top, the study from r²SCAN+rVV10's energies, in HSE06's gap of 4.1 eV, has (+1/−1) at 2.65 eV. That puts (+1/−1) 1.45 eV below HSE06's conduction-band bottom.", "At a charge of +1, it has 1 Br at 1.46 Å, and one In atom has moved 1.1 Å away from it. At a charge of −1, it has 1 In at 1.73 Å, and one Br atom has moved 1.3 Å away from it."]}, "run_times": {"this_property": ["Our DFT code, r²SCAN DFPT permittivity and Born charges with their ground state (24 atoms, 3×3×3 k-mesh, further k-points of its own for the field's response): 29 s on 16 vCPUs (AMD EPYC).", "Our DFT code, RPA@r²SCAN dielectric matrix at one q-point with its ground state (24 atoms, 1 k-point, 3,455 empty bands, 100 eV screening cutoff): 3.1 min on 16 vCPUs (Intel Xeon).", "Our DFT code, DD-RSH-CAM single point (24 atoms, 8 k-points): 2.3 min on 32 vCPUs (Intel Xeon).", "Our DFT code, r²SCAN single point (24 atoms, 3×3×3 k-mesh): 20 s on 4 vCPUs (AMD EPYC).", "Our DFT code, r²SCAN single point (24 atoms, 54 k-points): 12 s on 16 vCPUs (AMD EPYC).", "Our DFT code, r²SCAN single point with band energies (24 atoms, 3×3×3 k-mesh, bands at 47 k-points): 15 s on 16 vCPUs (AMD EPYC).", "Our DFT code, r²SCAN single point with band energies (24 atoms, 3×3×3 k-mesh, bands at 4 k-points): 34 s on 4 vCPUs (AMD EPYC).", "Our DFT code, HSE06 single point (24 atoms, 8 k-points): 1.8 min on 32 vCPUs (Intel Xeon).", "Our DFT code, r²SCAN single point with band energies (24 atoms, 36 k-points, bands at 4 k-points): 8 s on 16 vCPUs (AMD EPYC).", "Our DFT code, r²SCAN DFPT Γ-point phonons, permittivity and Born charges with their ground state (24 atoms, 3×3×3 k-mesh, further k-points of its own for the field's response): 1.8 min on 16 vCPUs (Intel Xeon).", "pydefect, finite-size charge corrections, 14 runs: 2 to 3 s each on 4 vCPUs, summing to 35 s.", "Its runs, timed or not, include those on the perfect crystal, and the semilocal search for the defect's structures."]}}